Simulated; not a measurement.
{"formula": "K3TlAc2O6", "space_group": "C2/m", "property": "electric field gradients and quadrupole couplings", "method": {"name": "r²SCAN", "program": "dft", "known_error": "In our tests on 74 crystals, 83 quadrupole couplings of various elements lay typically 10% from the measured ones, and within 25% four times in five, though small ones can be far off."}, "notes": ["The gradients are for atoms at rest. Vzz is the tensor's principal value of largest size. A coupling is the size of eQVzz/h, for the isotope's tabulated quadrupole moment Q (Stone, IAEA, INDC(NDS)-0833, 2021). A site's number counts its element's sites in the structure's order.", "Spin–orbit coupling is left out, which can move the gradients at and beside Tl. In our tests it moved some heavy elements' by next to nothing, and Bi's in Bi₂Se₃ by over half.", "We haven't compared a gradient at Tl and Ac with measurement, so the known error doesn't cover it.", "The remaining notes are on the crystal's structure and ground state.", "The gap in r²SCAN is typically 20 to 30% too narrow, by our tests.", "With spin–orbit coupling a gap in r²SCAN is usually too narrow, so it needn't be nearer the real one than the gap without."], "structure": {"cell": {"a": 6.41, "b": 11.115, "c": 6.627, "beta": 108.45}, "sites": [["K", "2a", 0, 0, 0], ["K", "4g", 0, 0.344, 0], ["Tl", "2d", 0, 0.5, 0.5], ["Ac", "4h", 0, 0.1673, 0.5], ["O", "4i", 0.2473, 0, 0.6995], ["O", "8j", 0.225, 0.3416, 0.702]], "relaxed_in": "r²SCAN", "starting_structure": "a calculated one from the Alexandria database"}, "values": {"sites": {"K1": {"Vzz_1e21_V_per_m2": -2.99, "asymmetry": 0.38, "Vzz_axis": "at 39° to its shortest bond (to O)", "isotope": "39K", "quadrupole_coupling_size_MHz": 4.36, "highest_NQR_line_MHz": 2.23}, "K2": {"Vzz_1e21_V_per_m2": -2.67, "asymmetry": 0.12, "Vzz_axis": "along c", "isotope": "39K", "quadrupole_coupling_size_MHz": 3.9, "highest_NQR_line_MHz": 1.95}, "Tl": {"Vzz_1e21_V_per_m2": 6.12, "asymmetry": 0.06}, "Ac": {"Vzz_1e21_V_per_m2": 37.7, "asymmetry": 0.05}, "O1": {"Vzz_1e21_V_per_m2": 7.09, "asymmetry": 0.05, "isotope": "17O", "quadrupole_coupling_size_MHz": 4.39, "highest_NQR_line_MHz": 1.32}, "O2": {"Vzz_1e21_V_per_m2": 7.24, "asymmetry": 0.08, "isotope": "17O", "quadrupole_coupling_size_MHz": 4.48, "highest_NQR_line_MHz": 1.34}}}, "ground_state": {"method": "r²SCAN", "program": "dft", "energy_above_hull_meV_per_atom": 48, "magnetic_order": "none"}, "run_times": {"this_property": ["r²SCAN single point with electric field gradients (12 atoms, 192 k-points): 12 s on 4 vCPUs (AMD EPYC)."]}}